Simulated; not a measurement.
{"formula": "MgMo2O7", "space_group": "P2_1/c", "property": "band gap under pressure", "method": {"name": "r²SCAN, from cells of slightly less and more volume with the shape and atoms relaxed, at 0 K", "program": "dft", "known_error": "In our tests of r²SCAN on nine mostly stiff crystals without moments, the gap's dE/d ln V was on average 1.0 eV from the measured one and its dE/dP 7 meV per GPa, though a soft crystal's error per GPa can be many times that."}, "notes": ["The remaining notes are on the crystal's structure and ground state.", "In a wide-gap oxide of Ti, V, Nb, Ta, Mo or W, the gap in r²SCAN is typically 0 to 15% below the measured edge of absorption, by our tests."], "caution": "Some of these results are doubtful; see the notes after them.", "values": {"gap_slope_with_pressure_meV_per_GPa": -28.2, "gap_slope_with_log_volume_eV": 0.71, "least_direct_gap_slope_with_log_volume_eV": 0.79, "hydrostatic_bulk_modulus_GPa": 25.1}, "structure": {"cell": {"a": 8.139, "b": 5.707, "c": 15.036, "beta": 114.98}, "sites": [["Mg", "4e", 0.0145, 0.1273, 0.4101], ["Mo", "4e", 0.2468, 0.6262, 0.3633], ["Mo", "4e", 0.2915, 0.134, 0.1276], ["O", "4e", 0.1103, 0.6134, 0.2388], ["O", "4e", 0.1391, 0.1342, 0.565], ["O", "4e", 0.1769, 0.6303, 0.5966], ["O", "4e", 0.1945, 0.1085, 0.9217], ["O", "4e", 0.1975, 0.619, 0.9089], ["O", "4e", 0.3533, 0.1753, 0.2495], ["O", "4e", 0.4928, 0.6274, 0.3908]], "relaxed_in": "r²SCAN", "starting_structure": "a measured one from the Crystallography Open Database"}, "ground_state": {"method": "r²SCAN", "program": "dft", "energy_above_hull_meV_per_atom": 6, "band_gap_eV": 4.05, "magnetic_order": "none"}, "notes_on_the_results": {"notes": ["With 2% less and more volume (steps of 0.02 in ln V), and the shape and atoms relaxed, the pressure changes by +0.48 and −0.53 GPa, which is a bulk modulus of 25.1 GPa. Each 1% of volume changes a by 0.11%, b by 0.18% and c by 0.64%, and the angles too.", "The r²SCAN gap changes by −13 meV when squeezed and by +15 meV when stretched, so dE/d ln V is 0.71 eV and dE/dP is −28.2 meV per GPa.", "The least direct gap changes by −16 meV when squeezed and by +15 meV when stretched, so its dE/d ln V is 0.79 eV and its dE/dP is −31.3 meV per GPa.", "A slope of under 1 eV in the volume is within the method's error, so even its sign is unsure."]}, "run_times": {"this_property": ["r²SCAN relaxation in a fixed cell, 9 runs (40 atoms, 72 k-points): from 54 s (3 steps) to 7.0 min (9 steps) on 16 vCPUs, summing to 30 min.", "r²SCAN single point with band energies, 3 runs (40 atoms, 18 k-points, bands at 37 k-points): 40 to 48 s each on 16 vCPUs (AMD EPYC), summing to 2.2 min.", "Together these used 8.6 vCPU-hours."]}}